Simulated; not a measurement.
{"property": "capture of carriers at a defect's level", "host": "silicon", "formula": "Si", "space_group": "Fd-3m", "defect": "a vacancy of Si", "symbol": "v_Si", "level": "(+2/+1)", "series": ["Capture at the levels of v_Si in silicon", "Capture at the (+2/+1) level of v_Si in silicon, alone and with a neighbouring defect", "Capture at the (+2/+1) level of defects on a site of Si in silicon", "Capture at the (+2/+1) level of a vacancy on a group-IV site, in several hosts"], "method": "Every value is calculated by DFT, and not measured, in our plane-wave PAW DFT code. Each is under its method's name: the screened hybrid HSE06; DD-r²SCAN, which is r²SCAN with a share of 1/ε∞ = 0.089 of unscreened exact exchange; the middle-range hybrid HISS; or plain r²SCAN, whose gap is too narrow. The cell has 216 sites, on r²SCAN's lattice, with a shifted 2×2×2 k-mesh and smooth cutoffs centred on 300 eV (HSE06, DD-r²SCAN, HISS and r²SCAN). Each charge's start came from a search of many sites, shapes and spins in r²SCAN and HSE06, on an earlier build. HSE06 relaxed those starts. To find two states that a downhill path joins, one charge's structure is then given the other charge and relaxed. Each method relaxed both states at those spins, and followed each along the line through the minima, with closed shells kept unpolarised. Lower electronic states were searched for at both minima's structures, and not at the other points. The points take a looser SCF tolerance than the default, which moved a test's energy by under 0.2 meV. Where the carrier leaves its orbital on the defect, the difference of the two curves is extended as a straight line. Levels have Kumagai and Oba's correction (Phys. Rev. B 89, 195205), and count from that method's own band edges. Cross-sections follow Alkauskas, Yan and Van de Walle (Phys. Rev. B 90, 075202), on each method's anharmonic curves. All take HSE06's electron–phonon coupling with the bands within 26 meV of the edge, uncorrected for the cell's charge, and a point charge's Sommerfeld factor at HSE06's harmonic mean mass. That analysis is by our own code. There is no spin–orbit coupling, dispersion term, vibrational entropy or narrowing of the gap by vibrations.", "lab_check": {"result": "This kind missed most of the marks that were set before it was compared with measurements. Only its levels passed. The figures are HSE06's, mostly for Si, Ge and GaN, and no gate oxide or silicon nitride was checked.", "levels": "Passed in HSE06 and DD-r²SCAN, and missed in the other two. 55 of 57 were found, and missed by 0.13 eV on average (10% of the gap), and by up to 0.67. DD-r²SCAN's missed by 0.13, HISS's by 0.18 and r²SCAN's by 0.28. Differences within a host missed by 0.14 eV, which is 90% of their mean size, though those over 0.2 eV had the right sign in 93% of pairs. The only three in oxides (Ga₂O₃ and ZnO) were all about 0.4 eV too shallow (34 to 71% of their depth). HSE06's gaps of GaN and AlN are 8% too narrow, and the other hybrids' 5 to 16% too wide. Oxides' gaps may be further off.", "relaxation_energies": "Missed. 20 were too large by 0.17 eV on average (53% of the measured mean), as an offset and not a factor, and the other hybrids' were larger still. In GaN about 0.07 eV of that comes from how the measured ones are defined. Changes within a host were good to 28%, and those over 0.1 eV had the right sign in 96% of pairs. Ten phonon energies were 37% too low, largely as they leave out the ions beyond the cell.", "light": "Missed. All 16 energies were too low, by 0.45 eV on average (17%; DD-r²SCAN's missed by 12% and HISS's by 11%) and by up to 1.3 in ZnO, though changes over 0.2 eV within a host all had the right sign. Ten widths in GaN were within 11% on average, but their order was unreliable.", "cross_sections": "Missed badly. 30 of 44 got a value. The 16 that release under three times their relaxation energy were off by a median factor of 10, and by up to 10⁵. The other 14 were off by a median factor of about 6,000, and by up to 10¹⁰ or more, nearly all too low, as were all 7 at attractive centres.", "barriers": "Missed. The cross-sections' own had a value for only 11, which missed by 0.02 eV on average, or as much as their size. Of the 16 classical barriers on the curves, 8 were under 0.1 eV, and the rest were 0.12 to 2.3 eV. So a high barrier or a small cross-section here doesn't show that the real capture is slow."}, "known_error": "A random sample, of 69 levels of 25 defects, was repeated in HSE06 in a cell about twice as large, at one k-point. In gaps over 2 eV the levels moved by 0.3% of the gap on average, the relaxation energies by 1.5% of their mean and the barriers by 5% of theirs. In narrower gaps those were 1.3%, 7% and 27%, the last mostly in a few cases. Cross-sections typically moved under twofold, but at worst by over 10⁵ (in Ge). By the later, fuller set of those repeats, about one in nine distances between the minima, and one in seven Huang–Rhys factors, moved by 10% or more. Searching 26 crossings in all coordinates changed their barriers by about 20% of their mean, and lowered 5 by over 0.1 eV. In a small cell, VASP's HSE06 repeated 172 sums of the two relaxation energies to 0.3% of their mean in the wider gaps, and to 0.5% in the narrower. In one more it ended in another electronic state, and was 55% higher. A barrier that rests on an extended curve is rough. Searching 61 defects again, with three times the random moves, found a lower state at 7 of their 183 stable charges (4%).", "definitions": "Q is the mass-weighted distance along the straight line from the higher charge's minimum (x = 0) to the lower's (x = 1). A charge's relaxation energy is its energy at the other's structure above its own minimum. Its phonon energy is from the cell's curvature along Q about that minimum, and its Huang–Rhys factor counts the phonons in its relaxation. A barrier on the curves is the least classical energy at which the two states meet, with the carrier at its band's edge. Tunnelling or a crossing off the line can make a real activation energy far lower, and a repulsive centre's field adds to it. Marcus's is (released − λ)²/4λ, for the mean relaxation energy λ, where the two are within twofold. A capture is inverted if it releases more than the final charge's relaxation energy. Light's energies are vertical ones, between the level and that band's edge. They're given where they lie in the gap and both charges keep the carrier on the defect, and don't show that it glows. A width is at half height, for a Gaussian. It takes one vibration along the line for all those in the cell, and so is narrower than they would give wherever soft and stiff ones both take part. A cross-section is for direct capture by many phonons alone, into one final structure, and is the coefficient over √(3kT/m), with the density-of-states mass. It leaves out capture through excited or hydrogen-like states, other vibrations, Auger capture and light, so a real one can be far larger. The carrier is taken to be in its band, though many oxides trap holes by themselves. A host's atom between the sites, with an empty site beside it, has sometimes just swung aside by about 1 Å, with its bonds whole. A small v is a vacancy.", "notes_with_values_in_HSE06_unless_they_name_another_method": ["Some of these results are doubtful; see the notes after them."], "band_gap_eV": {"HSE06": 1.14, "DD-r²SCAN": 1.15, "HISS": 1.42, "r²SCAN": 0.77}, "level_above_valence_band_eV": {"HSE06": 0.08, "DD-r²SCAN": 0.03, "HISS": 0.17, "r²SCAN": -0.12}, "distance_between_the_minima_u½Å": {"HSE06": 1.92, "DD-r²SCAN": 1.77, "HISS": 1.32, "r²SCAN": 1.59}, "longest_move_of_an_atom_Å": {"HSE06": 0.16, "DD-r²SCAN": 0.14, "HISS": 0.12, "r²SCAN": 0.13}, "states": [{"charge": 2, "net_spin_μB": 0, "structure_in_HSE06": "A 4-fold site of Si is empty.", "relaxation_energy_eV": {"HSE06": 0.13, "DD-r²SCAN": 0.11, "HISS": 0.1, "r²SCAN": 0.08}, "phonon_energy_meV": {"HSE06": 17, "DD-r²SCAN": 17, "HISS": 22, "r²SCAN": 16}, "Huang_Rhys_factor": {"HSE06": 7.3, "DD-r²SCAN": 6.2, "HISS": 4.7, "r²SCAN": 4.6}}, {"charge": 1, "net_spin_μB": 1, "structure_in_HSE06": "A 4-fold site of Si is empty.", "relaxation_energy_eV": {"HSE06": 0.12, "DD-r²SCAN": 0.08, "HISS": 0.1, "r²SCAN": 0.06}, "phonon_energy_meV": {"HSE06": 16, "DD-r²SCAN": 17, "HISS": 22, "r²SCAN": 15}, "Huang_Rhys_factor": {"HSE06": 7.2, "DD-r²SCAN": 4.6, "HISS": 4.6, "r²SCAN": 3.6}}], "electron_capture": {"reaction": "v_Si(+2) + e⁻ → v_Si(+1)", "centre": "attractive", "energy_released_eV": {"HSE06": 1.06, "DD-r²SCAN": 1.12, "HISS": 1.25, "r²SCAN": 0.89}, "barrier_rests_on_an_extended_curve_in": "HSE06, DD-r²SCAN, HISS and r²SCAN", "barrier_on_the_curves_eV": {"HSE06": 2.15, "DD-r²SCAN": "over 2.5", "HISS": "over 2.5", "r²SCAN": "over 2.5"}, "Marcus's_barrier_eV": {"HSE06": 1.79, "DD-r²SCAN": "over 2.5", "HISS": "over 2.5", "r²SCAN": "over 2.5"}, "emitted_light_eV": {"HSE06": 0.94, "DD-r²SCAN": 1.04, "HISS": 1.14}, "its_width_at_0_K_eV": {"HSE06": 0.1, "HISS": 0.11}, "absorbed_light_that_frees_the_carrier_eV": {"HISS": 1.35}, "doubts_on_the_cross_section": "In HSE06 the capture releases over three times its relaxation energy, where one vibration gives far too little, and other routes usually take over. An attractive centre often captures much faster through its hydrogen-like states.", "direct_multiphonon_cross_section_at_300_K_cm²": {"HSE06": "under 1e-24", "DD-r²SCAN": "under 1e-24", "HISS": "under 1e-24", "r²SCAN": "under 1e-24"}, "in_HSE06": {"coupling_eV_per_u½Å": 0.0099, "coupling_taken_at": "v_Si(+1)", "Sommerfeld_factor_at_300_K": 15.0}}, "hole_capture": {"reaction": "v_Si(+1) + h⁺ → v_Si(+2)", "centre": "repulsive", "energy_released_eV": {"HSE06": 0.08, "DD-r²SCAN": 0.03, "HISS": 0.17, "r²SCAN": -0.12}, "barrier_on_the_curves_eV": {"HSE06": 0.0, "DD-r²SCAN": 0.01, "HISS": 0.01, "r²SCAN": 0.18}, "Marcus's_barrier_eV": {"HSE06": 0.0, "DD-r²SCAN": 0.01, "HISS": 0.01, "r²SCAN": 0.13}, "emitted_light_eV": {"HISS": 0.07}, "absorbed_light_that_frees_the_carrier_eV": {"HSE06": 0.2, "DD-r²SCAN": 0.11, "HISS": 0.28}, "no_cross_section": "No usable electron–phonon coupling was obtained."}, "agreement_between_methods": {"the_level_lies": {"in the gap's lower half": "HSE06, DD-r²SCAN and HISS", "outside the gap": "r²SCAN"}, "the_lower_barrier_on_the_curves_is": {"the hole's": "HSE06, DD-r²SCAN, HISS and r²SCAN"}, "the_electron's_capture_is": {"inverted": "HSE06, DD-r²SCAN, HISS and r²SCAN"}, "the_hole's_capture_is": {"not inverted": "HSE06, DD-r²SCAN and r²SCAN", "inverted": "HISS"}, "range_of_λ_among_the_hybrids_as_percent_of_its_mean": 29}, "atoms_in_HSE06": {"orbital_that_takes_the_carrier": "By Löwdin's projections at x = 0.5 and one k-point, which can make like atoms differ, it has 42% on Si1 (mostly p) and 9% on Si4 (mostly p), and 9% on the half of the atoms that is furthest from the defect.", "bonds_and_near_distances_that_change_most_Å_from_+2_to_+1": ["Si4–Si3 3.968 → 3.699", "Si2–Si3 3.961 → 3.699", "Si4–Si2 3.966 → 3.705", "Si9–Si3 2.346 → 2.373", "Si10–Si4 2.346 → 2.372", "Si5–Si11 2.387 → 2.360", "Si12–Si8 2.386 → 2.360", "Si3–Si7 2.347 → 2.373", "Si6–Si13 2.386 → 2.360"], "shortest_distances_between_a_vacancy's_neighbours_Å": ["Si–Si 3.96 → 3.70 (3.85 in the perfect crystal)", "Si–Si 3.97 → 3.70 (3.85 in the perfect crystal)", "Si–Si 3.97 → 3.70 (3.85 in the perfect crystal)", "Si–Si 3.96 → 3.85 (3.85 in the perfect crystal)", "Si–Si 3.96 → 3.85 (3.85 in the perfect crystal)", "Si–Si 3.96 → 3.85 (3.85 in the perfect crystal)"], "columns": "atom | place at x = 0, in Å from the defect's middle | move to x = 1, in Å | moments at x = 0 and 1, in μB", "nearest_atoms": ["Si1 | -1.40 -1.40 1.40 | 0.03 0.03 -0.03 | 0.00 0.46", "Si2 | 1.40 1.40 1.40 | -0.05 -0.05 -0.13 | 0.00 0.04", "Si3 | 1.40 -1.40 -1.40 | -0.05 0.14 0.05 | 0.00 0.04", "Si4 | -1.40 1.40 -1.40 | 0.14 -0.06 0.05 | 0.00 0.04", "Si5 | -2.71 -2.71 -0.04 | -0.01 -0.01 0.05 | 0.00 0.04", "Si6 | -2.71 0.04 2.71 | -0.01 -0.05 0.01 | 0.00 0.04", "Si7 | -0.04 -2.71 -2.71 | 0.01 0.04 0.04 | 0.00 0.00", "Si8 | 0.04 -2.71 2.71 | -0.05 -0.01 0.01 | 0.00 0.04", "Si9 | 2.71 -2.71 0.04 | -0.04 0.04 -0.01 | 0.00 0.00", "Si10 | -2.71 2.71 0.04 | 0.04 -0.04 -0.01 | 0.00 0.00", "Si11 | -4.08 -4.08 1.37 | -0.02 -0.02 0.00 | 0.00 0.03", "Si12 | -1.37 -4.08 4.08 | 0.00 -0.02 0.02 | 0.00 0.03", "Si13 | -4.08 -1.37 4.08 | -0.02 0.00 0.02 | 0.00 0.03"]}, "curves_in_HSE06": {"columns": "x | Q in u½Å | the cell's energy in eV above its own minimum, of v_Si(+2) | of v_Si(+1). Brackets mark a point that the curve leaves out, as one charge's electrons are changing their state there or before it, and a dash one that wasn't obtained.", "points": ["-4.33 | -8.31 | 2.591 | –", "-3.18 | -6.09 | 1.398 | –", "-2.10 | -4.03 | 0.605 | –", "-1.04 | -2.00 | 0.146 | (0.331)", "0.00 | 0.00 | 0.000 | 0.119", "0.25 | 0.48 | 0.008 | 0.067", "0.50 | 0.96 | 0.032 | 0.030", "0.75 | 1.44 | 0.072 | 0.007", "1.00 | 1.92 | 0.126 | 0.000", "2.08 | 3.99 | 0.509 | 0.139", "3.25 | 6.23 | (1.137) | 0.601", "4.42 | 8.48 | (1.956) | 1.428", "5.52 | 10.59 | – | 2.727"]}, "host_crystal": {"primitive_cell_Å": ["0.0000 2.7221 -2.7221", "-2.7221 -2.7221 0.0000", "0.0000 2.7221 2.7221"], "supercell_matrix": [[-3, -6, -3], [-3, 0, 3], [-3, 0, -3]], "nearest_image_Å": 16.3, "means_over_directions_in_HSE06": {"optical_permittivity": 11.22, "static_permittivity": 11.2}, "masses_of_one_band_and_valley_in_HSE06": {"electron": {"density_of_states": 0.32, "harmonic_mean": 0.26}, "hole": {"density_of_states": 0.57, "harmonic_mean": 0.22}}}, "notes_on_the_results": {"notes_with_values_in_HSE06_unless_they_name_another_method": ["In DD-r²SCAN the carrier changes its orbital on the defect between the minima. The curves keep to one orbital, so barriers beyond that change are less sure.", "In r²SCAN the level lies outside the gap, so one of the two charges would give up its carrier to a band.", "Measurement finds a negative U here, which these values miss: (+2/+1) lies 0.13 eV above the valence band, and (+1/0) at 0.05 (Watkins and Troxell, Phys. Rev. Lett. 44, 593)."]}, "run_times": ["HSE06 relaxation and search for lower electronic states in our DFT code, 3 runs (215 atoms): 31 to 35 s each on one H200.", "HSE06 in our DFT code: both charges' relaxations, the points of both curves, and the searches for lower electronic states (215 atoms): 265 s on one H200.", "HSE06 relaxation of the perfect supercell, and band edges in the primitive cell, in our DFT code (216 atoms): 23 s on one H200.", "HSE06 electron–phonon couplings with the band edges in our DFT code (215 atoms): 149 s on one H200.", "DD-r²SCAN in our DFT code: both charges' relaxations, the points of both curves, and the searches for lower electronic states (215 atoms): 352 s on one H200.", "DD-r²SCAN relaxation of the perfect supercell, and band edges in the primitive cell, in our DFT code (216 atoms): 19 s on one H200.", "HISS in our DFT code: both charges' relaxations, the points of both curves, and the searches for lower electronic states (215 atoms): 339 s on one H200.", "HISS relaxation of the perfect supercell, and band edges in the primitive cell, in our DFT code (216 atoms): 29 s on one H100.", "r²SCAN in our DFT code: both charges' relaxations, the points of both curves, and the searches for lower electronic states (215 atoms): 1,634 s on 32 vCPUs (AMD EPYC).", "r²SCAN relaxation of the perfect supercell, and band edges in the primitive cell, in our DFT code (216 atoms): 36 s on 32 vCPUs (AMD EPYC)."]}